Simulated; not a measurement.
{"subject": "A step of wet etching: the Si–Si bond of Si(SiH₃)₂F–SiH₃, attacked in water by water, helped by H₃PO₄, with 3 further water molecules", "context": "The cluster is a free molecule that stands for one site of silicon, with no lattice to hold it. The etchant is met in hot phosphoric acid. Clusters and etchants are crossed systematically, so this needn't be a workable etch, and one step's rate isn't a film's etch rate.", "cluster_smiles": "F[Si:1]([SiH3])([SiH3])[SiH3:2]", "etchant_smiles": "[OH2:3].OP(O)(O)=O", "numbered_atoms": "1 is the centre, 2 leaves it, and 3 or an atom like it attacks. Protons on N, O, S and halogens are free to move, so the names are of the starting forms.", "total_charge": 0, "method": {"search": "A learned potential (OrbMol-v2), with a correction for the solvent that we fitted to DFT, searched at random for the complexes, intermediates and saddles, with protons passing directly or by way of the other molecules. It kept only paths on which the named etchant breaks the named bond, though a water may bind the centre too, and which leave the cluster's other bonds whole. So an attack by another of the molecules, on another bond or on a capping group may be faster. Most of that search ran on a quicker network that we taught to copy the potential, which then refined the lowest. All structures are closed shells, so no path by way of radicals, or of the solid's own electrons and holes, was searched.", "structures_and_vibrations": "B3LYP-D4 in PySCF, in a C-PCM continuum of water with SMD's radii (but at least 2 Å for metals), then converged the lowest candidates, followed each saddle downhill to both its ends by relaxations in short steps, and gave the vibrations, by differences of its forces. Its basis is def2-SVP on H to F, and def2-TZVP on heavier atoms without the main groups' f functions, with diffuse functions on N, chalcogens and halogens. Every structure, vibration and energy here is from DFT or beyond. ", "energies": "Final energies are single points by PySCF, in the def2-TZVPD basis with density fitting, in SMD's continuum of water at 25 °C, with SMD18's radii for Br and I and at least 2 Å for each metal. Elements past Kr have def2's scalar-relativistic core potentials, and there is no other relativity, no spin–orbit coupling and no counterpoise correction. The second continuum is C-PCM, with 1.2 times the van der Waals radii (1.32 Å for H, and at least 2.4 Å for metals) and no surface tensions. The values in a vacuum are on the same structures. There most ions with two or more negative charges don't bind their last electrons, which only the basis holds in. CCSD(T) is a composite estimate of its basis limit in a vacuum, with ωB97M-V's solvation energy added: Hartree–Fock in quadruple zeta, MP2's correlation extrapolated from triple and quadruple zeta (both by PySCF), and Psi4's DLPNO-CCSD(T) less its local MP2 in triple zeta, with its normal cut-offs, but for a tight one on pairs and looser ones on triples. The bases are jun-cc-pV(n+d)Z for H, B to F and Al to Cl, cc-pwCVnZ for the d block, and aug-cc-pwCVnZ less its highest diffuse shell for the heavier p block, with core potentials from Cu on. The d block's outer cores and the heavier p block's d shells are correlated, and other cores are frozen. On 14 small reactions of ours, the local approximation was 0.014 eV (0.6% of their mean size) from canonical CCSD(T) on average, and at most 0.04 eV (3%), and bound every complex a little too weakly.", "charges_and_bond_orders": "Charges, Wiberg's bond orders (both in intrinsic atomic orbitals) and frontier levels are ωB97M-V's in SMD. Atoms are numbered by their lines in that point's own structure, and angles are in degrees.", "free_energies": "A free energy adds to each method's energy the zero-point and thermal terms of a rigid rotor and harmonic oscillator, with Grimme's free-rotor entropy for soft modes, at 1 mol/L. Each state is the lowest arrangement that was found for it, with no symmetry number or entropy of conformers, so values are for one bond. Changes of conformer and of hydrogen bonds, the moves of protons away from an intermediate's centre or within the reactants' and products' complexes, and a metal's uptake of water are all taken to be fast.", "barriers_and_rates": "The barrier is the largest rise in free energy along the path, from the separate reactants, their complex, or any intermediate that is reached before that rise's top. B3LYP-D4, with estimated thermal terms, judges which minima off the path are so reached. But where such a minimum seemed deep enough to raise the barrier, and its way in lay within about 30 kJ/mol of that top, ωB97M-V at 25 °C settles it for all methods. Every method's barrier is along the path that is lowest by ωB97M-V, which needn't be its own lowest. Rates are Eyring's, with no tunnelling or recrossing. The continuum is that of pure water at 25 °C at every temperature, which is a rough stand-in for a hot or concentrated bath, and its own entropy is counted in the energy. Bringing molecules together costs a gas's entropy here, so a barrier from the separate reactants probably grows too fast with temperature, by roughly 15 kJ/mol in 100 K, and these rates give no reliable activation energy."}, "known_errors": "These calculations missed their check against measurements, in every method. On 31 measured rates of molecules in water, ωB97M-V's barriers are 13 kJ/mol (17%) off on average, which is over a hundredfold in rate. It orders 49 of 53 clearly different pairs of molecules' rates rightly, but its differences are about as far off as the measured ones are large. Against 19 etch rates of Si, Ge and their compounds, each taken as one site's barrier, it's 27 kJ/mol (30%) off, and orders only 16 of 21 clear pairs rightly, so it doesn't predict selectivities. Its 22 activation energies are 30 kJ/mol (51%) too low on average. No molecule tested an oxidation, fluoride's attack on Si, or any bond of Si or Ge but Si–O, and nothing tested HfO₂, ZrO₂, a low-k film or any III–V compound but AlN. For Si–Si and Si–H bonds, ωB97M-V's barriers are 4 kJ/mol (5%) off on average against five etch rates of silicon, in baths with no oxidant. Water's own path also runs in such a bath, so a barrier above water's doesn't mean that this etchant slows the step. In our own tests, three new searches in place of the one, with an earlier and less thorough way of following them up, moved 102 barriers by 4 kJ/mol (6%) on average, 13 of them by over 10, and by at most 26. Converging and vibrating the structures again in a triple-zeta basis on every atom moved 21 smaller cases' barriers by 1.2 kJ/mol (1.4%) on average, and by at most 4. The forces leave out the grid's response. Adding it, on a finer grid, moved 34 structures' free energies by 0.3 kJ/mol on average (0.4% of a typical barrier), and by at most 3.", "separate_reactants": {"about": "The zero of every level is the cluster alone at 1 mol/L, and the etchant together with its waters at 1 mol/L, each in the continuum.", "cluster": {"centre": "Si2", "centre's_charge": 0.55, "centre's_neighbours": [{"atoms": "Si2–Si5", "group": "SiH₃, which leaves", "length_ang": 2.353, "bond_order": 0.97, "charge": 0.38}, {"atoms": "Si2–F1", "group": "F", "length_ang": 1.655, "bond_order": 0.59, "charge": -0.59, "hydrogen_bonds_accepted": 0, "angle_from_the_leaving_atom": 108}, {"atoms": "Si2–Si3", "group": "SiH₃", "length_ang": 2.353, "bond_order": 0.97, "charge": 0.38, "angle_from_the_leaving_atom": 111}, {"atoms": "Si2–Si4", "group": "SiH₃", "length_ang": 2.353, "bond_order": 0.97, "charge": 0.38, "angle_from_the_leaving_atom": 111}], "highest_filled_eV": -9.659, "lowest_empty_eV": 0.557}, "etchant_with_its_waters": {"molecules": "H₃PO₄ + 4 H₂O", "highest_filled_eV": -11.133}}, "mechanism": "associative: the centre takes a new group, and the bond breaks afterwards", "lowest_path_found": [{"point": "the reactants' complex", "molecules": "Si₄H₉F + H₃PO₄ + 4 H₂O", "free_energy_at_25_C_kJ_per_mol": {"ωB97M-V": 10.7, "PBE0-D3(BJ)": 14.7, "r²SCAN-D4": 19.5, "LC-ωPBE-D3(BJ)": 8.4, "ωB97M-V in C-PCM": 17.9}, "energy_without_thermal_terms_by_ωB97M-V_kJ_per_mol": -43.8, "centre": "Si2", "centre's_charge": 0.55, "centre's_neighbours": [{"atoms": "Si2–Si5", "group": "SiH₃, which leaves", "length_ang": 2.345, "bond_order": 0.97, "charge": 0.41}, {"atoms": "Si2–F1", "group": "F", "length_ang": 1.679, "bond_order": 0.54, "charge": -0.62, "hydrogen_bonds_accepted": 0, "angle_from_the_leaving_atom": 104}, {"atoms": "Si2–Si3", "group": "SiH₃", "length_ang": 2.346, "bond_order": 0.97, "charge": 0.4, "angle_from_the_leaving_atom": 114}, {"atoms": "Si2–Si4", "group": "SiH₃", "length_ang": 2.347, "bond_order": 0.97, "charge": 0.39, "angle_from_the_leaving_atom": 115}], "imaginary_modes_counted_as_real_per_cm": ["70i"]}, {"point": "saddle 1", "what": "Between the two ends of its descents, Si2–O13 forms, H29 moves from O12 to O6 and H31 moves from O13 to O12.", "unstable_mode_per_cm": "732i", "that_mode_mostly_changes": ["O6–H29", "O12–H29"], "free_energy_at_25_C_kJ_per_mol": {"ωB97M-V": 87.3, "PBE0-D3(BJ)": 85.9, "r²SCAN-D4": 80.6, "LC-ωPBE-D3(BJ)": 82.1, "ωB97M-V in C-PCM": 101.4}, "energy_without_thermal_terms_by_ωB97M-V_kJ_per_mol": 30.0, "centre": "Si2", "centre's_charge": 0.55, "centre's_neighbours": [{"atoms": "Si2–Si5", "group": "SiH₃, which leaves", "length_ang": 2.354, "bond_order": 0.95, "charge": 0.37}, {"atoms": "Si2–F1", "group": "F", "length_ang": 1.947, "bond_order": 0.3, "charge": -0.66, "hydrogen_bonds_accepted": 1, "angle_from_the_leaving_atom": 85}, {"atoms": "Si2–Si3", "group": "SiH₃", "length_ang": 2.346, "bond_order": 0.96, "charge": 0.38, "angle_from_the_leaving_atom": 132}, {"atoms": "Si2–Si4", "group": "SiH₃", "length_ang": 2.35, "bond_order": 0.96, "charge": 0.38, "angle_from_the_leaving_atom": 112}, {"atoms": "Si2–O13", "group": "OH", "length_ang": 1.851, "bond_order": 0.48, "charge": -0.85, "hydrogen_bonds_accepted": 1, "angle_from_the_leaving_atom": 97}], "other_changing_bonds": [{"atoms": "O6–H29", "length_ang": 1.219, "bond_order": 0.41}, {"atoms": "O12–H29", "length_ang": 1.197, "bond_order": 0.43}, {"atoms": "O12–H31", "length_ang": 1.081, "bond_order": 0.57}, {"atoms": "O13–H31", "length_ang": 1.396, "bond_order": 0.27}]}, {"point": "intermediate 1", "what": "an adduct", "molecules": "Si₄H₁₀OF⁻ + H₄PO₄⁺ + 3 H₂O", "free_energy_at_25_C_kJ_per_mol": {"ωB97M-V": 66.9, "PBE0-D3(BJ)": 62.9, "r²SCAN-D4": 57.9, "LC-ωPBE-D3(BJ)": 67.2, "ωB97M-V in C-PCM": 72.6}, "energy_without_thermal_terms_by_ωB97M-V_kJ_per_mol": 13.8, "centre": "Si2", "centre's_charge": 0.75, "centre's_neighbours": [{"atoms": "Si2–Si5", "group": "SiH₃, which leaves", "length_ang": 2.485, "bond_order": 0.79, "charge": 0.15}, {"atoms": "Si2–F1", "group": "F", "length_ang": 1.815, "bond_order": 0.35, "charge": -0.64, "hydrogen_bonds_accepted": 1, "angle_from_the_leaving_atom": 175}, {"atoms": "Si2–Si3", "group": "SiH₃", "length_ang": 2.35, "bond_order": 0.94, "charge": 0.33, "angle_from_the_leaving_atom": 91}, {"atoms": "Si2–Si4", "group": "SiH₃", "length_ang": 2.354, "bond_order": 0.93, "charge": 0.32, "angle_from_the_leaving_atom": 90}, {"atoms": "Si2–O6", "group": "OH", "length_ang": 1.741, "bond_order": 0.62, "charge": -0.81, "hydrogen_bonds_accepted": 1, "angle_from_the_leaving_atom": 91}], "imaginary_modes_counted_as_real_per_cm": ["16i"]}, {"point": "saddle 2", "what": "Between the two ends of its descents, Si2–Si5 breaks.", "unstable_mode_per_cm": "76i", "that_mode_mostly_changes": ["Si2–Si5"], "free_energy_at_25_C_kJ_per_mol": {"ωB97M-V": 112.3, "PBE0-D3(BJ)": 111.7, "r²SCAN-D4": 107.8, "LC-ωPBE-D3(BJ)": 123.9, "ωB97M-V in C-PCM": 116.9}, "energy_without_thermal_terms_by_ωB97M-V_kJ_per_mol": 61.9, "centre": "Si2", "centre's_charge": 1.07, "centre's_neighbours": [{"atoms": "Si2–Si5", "group": "SiH₃, which leaves", "length_ang": 3.575, "bond_order": 0.09, "charge": -0.28}, {"atoms": "Si2–F1", "group": "F", "length_ang": 1.655, "bond_order": 0.58, "charge": -0.57, "hydrogen_bonds_accepted": 1, "angle_from_the_leaving_atom": 167}, {"atoms": "Si2–Si3", "group": "SiH₃", "length_ang": 2.358, "bond_order": 0.94, "charge": 0.35, "angle_from_the_leaving_atom": 80}, {"atoms": "Si2–Si4", "group": "SiH₃", "length_ang": 2.362, "bond_order": 0.93, "charge": 0.34, "angle_from_the_leaving_atom": 82}, {"atoms": "Si2–O6", "group": "OH", "length_ang": 1.674, "bond_order": 0.69, "charge": -0.86, "hydrogen_bonds_accepted": 1, "angle_from_the_leaving_atom": 67}]}, {"point": "intermediate 2", "what": "an intermediate with the bond broken and a new group on the centre", "molecules": "Si₃H₇OF + H₃PO₄ + SiH₃⁻ + H₃O⁺ + 2 H₂O", "free_energy_at_25_C_kJ_per_mol": {"ωB97M-V": 108.5, "PBE0-D3(BJ)": 101.8, "r²SCAN-D4": 96.9, "LC-ωPBE-D3(BJ)": 117.7, "ωB97M-V in C-PCM": 117.0}, "energy_without_thermal_terms_by_ωB97M-V_kJ_per_mol": 56.6, "centre": "Si2", "centre's_charge": 1.07, "centre's_neighbours": [{"atoms": "Si2–Si5", "group": "SiH₃, which leaves", "length_ang": 4.246, "bond_order": 0, "charge": -0.19}, {"atoms": "Si2–F1", "group": "F", "length_ang": 1.653, "bond_order": 0.58, "charge": -0.58, "hydrogen_bonds_accepted": 1, "angle_from_the_leaving_atom": 103}, {"atoms": "Si2–Si3", "group": "SiH₃", "length_ang": 2.352, "bond_order": 0.95, "charge": 0.37, "angle_from_the_leaving_atom": 144}, {"atoms": "Si2–Si4", "group": "SiH₃", "length_ang": 2.357, "bond_order": 0.94, "charge": 0.35, "angle_from_the_leaving_atom": 72}, {"atoms": "Si2–O6", "group": "OH", "length_ang": 1.652, "bond_order": 0.78, "charge": -0.85, "hydrogen_bonds_accepted": 1, "angle_from_the_leaving_atom": 43}], "imaginary_modes_counted_as_real_per_cm": ["35i"]}, {"point": "saddle 3", "what": "Between the two ends of its descents, H25 moves from O6 to Si5 and H30 moves from O12 to O6.", "unstable_mode_per_cm": "784i", "that_mode_mostly_changes": ["O6–H25", "Si5–H25"], "free_energy_at_25_C_kJ_per_mol": {"ωB97M-V": 108.6, "PBE0-D3(BJ)": 100.6, "r²SCAN-D4": 91.8, "LC-ωPBE-D3(BJ)": 116.5, "ωB97M-V in C-PCM": 115.7}, "energy_without_thermal_terms_by_ωB97M-V_kJ_per_mol": 62.5, "centre": "Si2", "centre's_charge": 1.07, "centre's_neighbours": [{"atoms": "Si2–Si5", "group": "SiH₃, which leaves", "length_ang": 4.146, "bond_order": 0, "charge": -0.07}, {"atoms": "Si2–F1", "group": "F", "length_ang": 1.659, "bond_order": 0.56, "charge": -0.58, "hydrogen_bonds_accepted": 1, "angle_from_the_leaving_atom": 107}, {"atoms": "Si2–Si3", "group": "SiH₃", "length_ang": 2.353, "bond_order": 0.94, "charge": 0.35, "angle_from_the_leaving_atom": 141}, {"atoms": "Si2–Si4", "group": "SiH₃", "length_ang": 2.36, "bond_order": 0.94, "charge": 0.34, "angle_from_the_leaving_atom": 73}, {"atoms": "Si2–O6", "group": "OH", "length_ang": 1.634, "bond_order": 0.83, "charge": -0.9, "hydrogen_bonds_accepted": 1, "angle_from_the_leaving_atom": 40}], "other_changing_bonds": [{"atoms": "Si5–H25", "length_ang": 1.942, "bond_order": 0.43}, {"atoms": "O6–H25", "length_ang": 1.153, "bond_order": 0.47}, {"atoms": "O6–H30", "length_ang": 1.489, "bond_order": 0.2}, {"atoms": "O12–H30", "length_ang": 1.038, "bond_order": 0.62}]}, {"point": "the products' complex", "molecules": "Si₃H₇OF + H₃PO₄ + SiH₄ + 3 H₂O", "free_energy_at_25_C_kJ_per_mol": {"ωB97M-V": -64.1, "PBE0-D3(BJ)": -44.4, "r²SCAN-D4": -57.0, "LC-ωPBE-D3(BJ)": -53.5, "ωB97M-V in C-PCM": -65.2}, "energy_without_thermal_terms_by_ωB97M-V_kJ_per_mol": -110.8, "centre": "Si2", "centre's_charge": 1.09, "centre's_neighbours": [{"atoms": "Si2–Si5", "group": "SiH₄, which leaves", "length_ang": 4.165, "bond_order": 0, "charge": 0.57}, {"atoms": "Si2–F1", "group": "F", "length_ang": 1.654, "bond_order": 0.58, "charge": -0.58, "hydrogen_bonds_accepted": 1}, {"atoms": "Si2–Si3", "group": "SiH₃", "length_ang": 2.356, "bond_order": 0.94, "charge": 0.34}, {"atoms": "Si2–Si4", "group": "SiH₃", "length_ang": 2.353, "bond_order": 0.95, "charge": 0.35}, {"atoms": "Si2–O6", "group": "OH", "length_ang": 1.639, "bond_order": 0.8, "charge": -0.87, "hydrogen_bonds_accepted": 1}]}], "barrier": {"at_25_C_kJ_per_mol": {"ωB97M-V": 112.3, "PBE0-D3(BJ)": 111.7, "r²SCAN-D4": 107.8, "LC-ωPBE-D3(BJ)": 123.9, "ωB97M-V in C-PCM": 117.0}, "range_over_the_methods_kJ_per_mol": 16.1, "that_range_as_percent_of_ωB97M-V's_barrier": 14, "by_ωB97M-V_it_runs": "from the separate reactants to saddle 2", "its_parts_by_ωB97M-V_kJ_per_mol": {"energy_in_a_vacuum": 52.8, "the_continuum": 9.1, "zero_point_energy": -6.0, "thermal_enthalpy": -0.9, "minus_T_times_entropy": 57.3}, "the_same_rise_by_the_structures'_B3LYP-D4_kJ_per_mol": 127.1}, "rates": [{"celsius": 25, "barrier_by_ωB97M-V_kJ_per_mol": 112.3, "log10_of_the_rate_per_second_with_1_mol_per_L_of_etchant": {"ωB97M-V": -6.9, "PBE0-D3(BJ)": -6.8, "r²SCAN-D4": -6.1, "LC-ωPBE-D3(BJ)": -8.9, "ωB97M-V in C-PCM": -7.7}, "log10_of_the_dilute_rate_constant_from_the_separate_reactants_by_ωB97M-V_L_per_mol_s": -6.9}, {"celsius": 80, "barrier_by_ωB97M-V_kJ_per_mol": 123.2, "log10_of_the_rate_per_second_with_1_mol_per_L_of_etchant": {"ωB97M-V": -5.4, "PBE0-D3(BJ)": -5.3, "r²SCAN-D4": -4.7, "LC-ωPBE-D3(BJ)": -7.1, "ωB97M-V in C-PCM": -6.0}}, {"celsius": 160, "barrier_by_ωB97M-V_kJ_per_mol": 139.3, "log10_of_the_rate_per_second_with_1_mol_per_L_of_etchant": {"ωB97M-V": -3.8, "PBE0-D3(BJ)": -3.8, "r²SCAN-D4": -3.3, "LC-ωPBE-D3(BJ)": -5.2, "ωB97M-V in C-PCM": -4.4}}], "another_path": {"mechanism": "associative: the centre takes a new group, and the bond breaks afterwards", "points": ["the reactants' complex", "saddle 1", "intermediate 1", {"point": "saddle 4", "what": "Between the two ends of its descents, Si2–Si5 breaks and H33 moves from O14 to Si5.", "unstable_mode_per_cm": "65i", "that_mode_mostly_changes": ["Si2–Si5", "Si5–H33"], "free_energy_at_25_C_kJ_per_mol": {"ωB97M-V": 118.8, "PBE0-D3(BJ)": 118.9, "r²SCAN-D4": 116.2, "LC-ωPBE-D3(BJ)": 129.0, "ωB97M-V in C-PCM": 132.1}, "energy_without_thermal_terms_by_ωB97M-V_kJ_per_mol": 61.7, "centre": "Si2", "centre's_charge": 1.06, "centre's_neighbours": [{"atoms": "Si2–Si5", "group": "SiH₃, which leaves", "length_ang": 3.442, "bond_order": 0.13, "charge": -0.24}, {"atoms": "Si2–F1", "group": "F", "length_ang": 1.654, "bond_order": 0.57, "charge": -0.6, "hydrogen_bonds_accepted": 0, "angle_from_the_leaving_atom": 177}, {"atoms": "Si2–Si3", "group": "SiH₃", "length_ang": 2.362, "bond_order": 0.93, "charge": 0.34, "angle_from_the_leaving_atom": 75}, {"atoms": "Si2–Si4", "group": "SiH₃", "length_ang": 2.36, "bond_order": 0.93, "charge": 0.34, "angle_from_the_leaving_atom": 81}, {"atoms": "Si2–O6", "group": "OH", "length_ang": 1.679, "bond_order": 0.69, "charge": -0.85, "hydrogen_bonds_accepted": 1, "angle_from_the_leaving_atom": 83}], "other_changing_bonds": [{"atoms": "Si5–H33", "length_ang": 2.218, "bond_order": 0.2}, {"atoms": "O14–H33", "length_ang": 1.033, "bond_order": 0.65}], "other_imaginary_modes_counted_as_real_per_cm": ["54i"]}, "the products' complex"], "barrier_at_25_C_kJ_per_mol": {"ωB97M-V": 118.8, "PBE0-D3(BJ)": 118.9, "r²SCAN-D4": 116.2, "LC-ωPBE-D3(BJ)": 129.0, "ωB97M-V in C-PCM": 132.1}}, "net_reaction": {"about": "That bond's reaction with the neutral reagent, between separate molecules in the continuum with no explicit water, each at 1 mol/L but for water, which is pure. Against eight measured equilibria, ωB97M-V's net reactions are 28 kJ/mol (109%) too favourable for the four in which HF replaces a borate's OH, and 6 (47%) off on average for the rest.", "smiles": "F[Si]([SiH3])([SiH3])[SiH3] + O >> O[Si](F)([SiH3])[SiH3] + [SiH4]", "free_energy_at_25_C_kJ_per_mol": {"ωB97M-V": -101.8, "PBE0-D3(BJ)": -79.6, "r²SCAN-D4": -94.0, "LC-ωPBE-D3(BJ)": -87.3, "CCSD(T)": -95.5, "ωB97M-V in C-PCM": -106.1}, "energy_without_thermal_terms_by_ωB97M-V_kJ_per_mol": -86.4}, "other_saddles_or_held_points": {"about": "These are the structures' own B3LYP-D4 energies, with no thermal terms, above the reactants' complex. None is on the paths above.", "list": [{"between": ["the reactants' complex", "an adduct"], "is_a_saddle": true, "energy_kJ_per_mol": 33.4, "changing_bonds_ang": ["Si–O 2.00", "O–H 1.55", "O–H 1.22", "O–H 1.20"]}, {"between": ["an adduct", "a side reaction's product"], "is_a_saddle": true, "energy_kJ_per_mol": 37.4, "changing_bonds_ang": ["F–Si 2.20", "F–H 1.28", "O–H 1.10", "O–H 1.04", "O–H 1.49"]}, {"between": ["the reactants' complex", "an adduct"], "is_a_saddle": false, "energy_kJ_per_mol": 56.7, "changing_bonds_ang": ["Si–O 3.77"]}, {"between": ["the products' complex", "an adduct"], "is_a_saddle": true, "energy_kJ_per_mol": 137.6, "changing_bonds_ang": ["Si–Si 3.38", "Si–H 2.14", "O–H 1.06"]}]}, "starts_in_the_search": 9073, "series": ["Si–SiH₃, with F or SiH₃ on the centre, in which what changes is the number of SiH₃ groups on the centre", "MF with three M′H₃ groups, one of which leaves, in which what changes is the elements M and M′", "Si(SiH₃)₂F–SiH₃ with each etchant"], "structures_ang": {"the separate cluster": ["F -0.665 1.652 -1.387", "Si -0.177 0.442 -0.370", "Si -0.262 -1.583 -1.567", "Si 2.020 0.928 0.317", "Si -1.659 0.408 1.457", "H 0.639 -1.534 -2.748", "H 0.185 -2.668 -0.656", "H -1.647 -1.870 -2.024", "H 2.937 0.975 -0.852", "H 2.462 -0.149 1.241", "H 2.073 2.232 1.028", "H -1.228 -0.676 2.378", "H -1.630 1.705 2.182", "H -3.047 0.138 1.001"], "the reactants' complex": ["F 0.673 1.465 3.874", "Si 0.396 1.086 2.262", "Si -1.582 -0.174 2.290", "Si 0.192 3.174 1.209", "Si 2.289 -0.144 1.628", "O -2.059 -3.230 -0.437", "O 0.770 -0.661 -2.319", "P -0.001 0.534 -1.645", "O -0.001 0.426 -0.161", "O 0.656 1.820 -2.248", "O -1.438 0.628 -2.263", "O 3.192 2.215 -1.853", "O -3.261 -0.912 -1.314", "O 0.594 -2.940 -1.130", "H -2.633 0.431 1.432", "H -2.125 -0.250 3.677", "H -1.337 -1.566 1.833", "H -1.069 3.270 0.432", "H 1.335 3.429 0.296", "H 0.182 4.262 2.229", "H 1.932 -1.527 1.219", "H 3.015 0.506 0.507", "H 3.249 -0.252 2.766", "H -2.147 0.009 -1.860", "H -2.141 -3.286 0.529", "H 0.702 -1.557 -1.831", "H 3.736 1.823 -2.556", "H 1.649 1.943 -2.082", "H 3.470 1.760 -1.041", "H -2.465 -4.046 -0.773", "H -3.660 -0.499 -0.532", "H -2.861 -1.754 -0.985", "H 1.094 -2.906 -0.299", "H -0.346 -3.078 -0.858"], "saddle 1": ["F 0.300 1.553 -2.269", "Si -0.024 1.765 -0.360", "Si -1.916 0.462 -0.838", "Si -0.344 4.050 -0.804", "Si 2.252 1.207 -0.141", "O -2.130 -1.852 2.352", "O 0.721 -2.916 -1.525", "P 0.352 -2.961 -0.020", "O -1.088 -3.109 0.315", "O 1.029 -1.689 0.605", "O 1.103 -4.245 0.534", "O -0.242 -0.376 2.588", "O -0.404 1.816 1.451", "O 0.791 -0.915 -3.081", "H -2.761 0.142 0.347", "H -1.594 -0.816 -1.521", "H -2.774 1.242 -1.776", "H 0.770 4.606 -1.624", "H -0.436 4.880 0.433", "H -1.601 4.281 -1.573", "H 2.727 0.148 -1.068", "H 3.044 2.431 -0.472", "H 2.645 0.823 1.244", "H 2.058 -4.286 0.352", "H -1.811 -2.383 1.554", "H 0.712 -2.036 -2.075", "H 0.091 -0.294 3.496", "H 0.617 -1.298 1.421", "H -1.228 -1.052 2.529", "H -2.924 -1.370 2.062", "H -0.329 0.605 2.141", "H 0.095 2.471 1.963", "H 0.620 0.013 -2.772", "H 1.680 -0.897 -3.467"], "intermediate 1": ["F 1.678 -0.690 -1.565", "Si -0.035 -0.173 -1.869", "Si 0.332 -0.135 -4.189", "Si -0.914 -2.174 -0.997", "Si -2.336 0.714 -2.176", "O 0.400 1.183 -0.866", "O 1.786 1.037 1.186", "P 1.433 -0.068 2.205", "O 0.073 -0.710 1.840", "O 2.499 -1.169 2.268", "O 1.422 0.552 3.630", "O -0.452 2.356 3.841", "O 3.011 -2.254 0.090", "O -1.890 0.867 1.958", "H 1.464 -0.959 -4.706", "H -0.905 -0.593 -4.888", "H 0.578 1.266 -4.642", "H -1.545 -2.910 -2.134", "H 0.063 -3.107 -0.370", "H -2.003 -1.933 -0.009", "H -2.515 1.797 -3.198", "H -3.318 -0.344 -2.574", "H -2.910 1.308 -0.917", "H 2.729 -1.660 1.348", "H -0.311 1.810 -0.670", "H 1.221 1.085 0.291", "H -0.156 3.258 3.633", "H 0.729 1.282 3.771", "H 2.506 -1.710 -0.569", "H -0.870 2.418 4.716", "H 2.612 -3.138 0.051", "H -1.523 1.553 2.560", "H -2.095 1.318 1.122", "H -0.758 -0.077 1.829"], "saddle 2": ["F 2.040 -1.055 -1.756", "Si 0.484 -0.511 -1.903", "Si 0.164 -0.014 -4.185", "Si -0.866 -2.240 -1.025", "Si -2.609 1.275 -1.738", "O 0.590 0.877 -0.974", "O 1.827 1.072 1.239", "P 1.498 -0.025 2.287", "O 0.232 -0.791 1.856", "O 2.656 -1.017 2.472", "O 1.347 0.665 3.667", "O -0.619 2.363 3.554", "O 3.262 -2.387 0.452", "O -1.780 0.650 1.639", "H 0.909 -0.999 -5.016", "H -1.276 -0.094 -4.531", "H 0.670 1.351 -4.484", "H -1.588 -2.863 -2.167", "H 0.005 -3.275 -0.404", "H -1.856 -1.770 -0.032", "H -2.783 2.236 -2.900", "H -3.263 0.048 -2.350", "H -3.778 1.738 -0.882", "H 2.912 -1.599 1.638", "H -0.331 1.281 -0.966", "H 1.341 1.008 0.336", "H -0.342 3.261 3.310", "H 0.606 1.364 3.701", "H 2.883 -1.953 -0.337", "H -1.146 2.467 4.364", "H 2.836 -3.260 0.489", "H -1.524 1.415 2.201", "H -1.850 0.985 0.718", "H -0.651 -0.205 1.727"], "intermediate 2": ["F 1.590 -1.457 0.006", "Si 0.568 -1.464 -1.294", "Si 1.835 -0.741 -3.139", "Si -0.384 -3.619 -1.355", "Si -3.270 -1.277 0.512", "O -0.581 -0.310 -1.019", "O 0.902 1.423 3.097", "P -0.594 1.256 2.725", "O -1.145 2.228 1.731", "O -0.766 -0.235 2.275", "O -1.261 1.441 4.151", "O -0.374 2.242 -0.673", "O 2.594 0.890 1.298", "O 2.183 2.761 -0.715", "H 3.002 -1.638 -3.337", "H 0.982 -0.767 -4.354", "H 2.314 0.647 -2.903", "H 0.681 -4.609 -1.662", "H -1.003 -3.951 -0.047", "H -1.413 -3.665 -2.424", "H -4.472 -0.356 0.529", "H -3.590 -2.098 -0.721", "H -3.678 -2.266 1.584", "H -1.506 -0.461 1.592", "H -1.366 -0.548 -0.408", "H 1.593 1.200 2.348", "H 0.607 2.496 -0.706", "H -2.231 1.524 4.138", "H -0.680 2.286 0.316", "H -0.427 1.256 -0.906", "H 2.342 0.044 0.885", "H 2.512 1.558 0.579", "H 2.586 2.532 -1.569", "H 2.451 3.677 -0.534"], "saddle 3": ["F 1.619 -1.318 0.013", "Si 0.573 -1.400 -1.272", "Si 1.823 -0.707 -3.141", "Si -0.217 -3.624 -1.277", "Si -3.274 -1.306 0.270", "O -0.641 -0.337 -1.011", "O 0.863 1.498 3.094", "P -0.627 1.271 2.727", "O -1.239 2.228 1.766", "O -0.684 -0.228 2.238", "O -1.415 1.391 4.091", "O -0.554 2.165 -0.697", "O 2.545 1.053 1.271", "O 1.983 2.825 -0.790", "H 2.265 0.702 -2.961", "H 3.021 -1.568 -3.321", "H 0.978 -0.796 -4.360", "H -1.317 -3.763 -2.265", "H 0.892 -4.535 -1.666", "H -0.708 -4.017 0.069", "H -3.707 -1.478 1.708", "H -4.414 -0.484 -0.280", "H -3.583 -2.672 -0.290", "H -1.397 -0.454 1.584", "H -1.572 -0.678 -0.422", "H 1.561 1.316 2.334", "H 0.408 2.465 -0.760", "H -1.105 0.816 4.814", "H -0.832 2.247 0.286", "H -0.567 1.144 -0.887", "H 2.322 0.190 0.876", "H 2.409 1.705 0.544", "H 2.193 3.763 -0.650", "H 2.398 2.588 -1.636"], "the products' complex": ["F 2.184 -1.344 -1.341", "Si 0.584 -1.651 -1.629", "Si 0.160 -3.772 -0.694", "Si 0.259 -1.383 -3.944", "Si -3.211 0.055 -1.824", "O -0.278 -0.479 -0.873", "O 1.617 0.596 2.510", "P 0.049 0.678 2.446", "O -0.327 2.083 1.835", "O -0.583 -0.462 1.720", "O -0.427 0.728 3.927", "O 0.593 2.513 5.486", "O 2.765 1.057 0.236", "O 0.361 2.152 -0.703", "H 1.015 -4.796 -1.349", "H 0.450 -3.749 0.763", "H -1.268 -4.121 -0.906", "H 0.429 0.046 -4.315", "H 1.248 -2.205 -4.688", "H -1.111 -1.827 -4.305", "H -4.603 0.323 -2.273", "H -2.278 0.658 -2.806", "H -3.011 -1.411 -1.760", "H -0.426 -0.516 0.121", "H -3.020 0.665 -0.488", "H 2.100 0.749 1.620", "H 1.564 2.485 5.465", "H -0.011 1.444 4.524", "H -0.106 2.193 0.855", "H 0.365 3.413 5.200", "H 2.790 0.228 -0.274", "H 2.069 1.590 -0.208", "H 0.014 2.798 -1.337", "H 0.043 1.263 -0.990"], "saddle 4": ["F 2.143 -0.730 -2.016", "Si 0.572 -0.221 -1.919", "Si 0.118 0.532 -4.111", "Si -0.509 -2.165 -1.129", "Si -2.669 0.933 -1.834", "O 0.836 1.040 -0.843", "O 2.245 0.528 1.290", "P 1.378 -0.141 2.419", "O 0.149 -0.786 1.860", "O 2.322 -1.105 3.189", "O 1.077 0.953 3.507", "O -0.650 2.748 2.485", "O 2.793 -3.279 1.884", "O -1.792 0.704 1.264", "H 0.113 2.016 -4.165", "H 1.209 0.035 -4.995", "H -1.169 0.010 -4.628", "H 0.510 -3.050 -0.496", "H -1.625 -1.953 -0.183", "H -1.036 -2.870 -2.330", "H -2.570 1.939 -2.961", "H -3.150 -0.277 -2.608", "H -3.999 1.376 -1.245", "H 2.221 -3.279 1.097", "H 0.049 1.576 -0.644", "H 1.724 0.773 0.462", "H -0.224 3.420 1.927", "H 0.458 1.674 3.191", "H 2.522 -1.980 2.697", "H -1.198 3.242 3.117", "H 2.533 -4.073 2.379", "H -1.463 1.580 1.635", "H -1.897 0.793 0.241", "H -1.020 0.035 1.464"]}, "run_times": ["search by a learned potential (OrbMol-v2) plus a model of solvation (34 atoms): 1,156 s on 32 vCPUs (Intel Xeon).", "convergence of saddles, with the descents to their ends, by B3LYP-D4 in C-PCM water, in PySCF, 11 runs (34 atoms): 140 to 4,280 s each on 16 vCPUs (AMD EPYC, Intel Xeon).", "relaxation of the lowest candidates by B3LYP-D4 in C-PCM water, in PySCF, 9 runs (34 atoms): 103 to 1,276 s each on 16 vCPUs (AMD EPYC, Intel Xeon).", "vibrations by B3LYP-D4 in C-PCM water, in PySCF, 11 runs (34 atoms): 1,242 to 2,342 s each on 32 vCPUs (AMD EPYC, Intel Xeon).", "def2-TZVPD single points in PySCF, in four functionals in SMD water, and in ωB97M-V also in C-PCM and a vacuum, 12 runs (34 atoms): 1,203 to 2,220 s each on 8 vCPUs (AMD EPYC, Intel Xeon).", "search by a learned potential (OrbMol-v2) plus a model of solvation, 3 runs (12 to 20 atoms): 19 to 636 s each on 16 vCPUs (AMD EPYC, Intel Xeon).", "relaxation of the lowest candidates by B3LYP-D4 in C-PCM water, in PySCF, 4 runs (3 to 14 atoms): 15 to 141 s each on 4 vCPUs (AMD EPYC).", "vibrations by B3LYP-D4 in C-PCM water, in PySCF, 2 runs (14 to 20 atoms): 146 to 343 s each on 16 vCPUs (AMD EPYC).", "relaxation of the lowest candidates by B3LYP-D4 in C-PCM water, in PySCF (20 atoms): 182 s on 8 vCPUs (AMD EPYC).", "search by a learned potential (OrbMol-v2) plus a model of solvation, 2 runs (3 to 5 atoms): 10 to 16 s each on 4 vCPUs (AMD EPYC).", "vibrations by B3LYP-D4 in C-PCM water, in PySCF, 3 runs (3 to 12 atoms): 7 to 212 s each on 4 vCPUs (AMD EPYC).", "def2-TZVPD single points in PySCF, in four functionals in SMD water, and in ωB97M-V also in C-PCM and a vacuum, 5 runs (3 to 20 atoms): 18 to 464 s each on 4 vCPUs (AMD EPYC, Intel Xeon)."]}